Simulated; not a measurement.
{"film": "amorphous In–Ga–Zn oxide (In:Ga:Zn = 2:1:3)", "atoms_in_a_cell": {"In": 24, "Ga": 12, "Zn": 36, "O": 90}, "method": "Plane-wave PAW calculations in our DFT code, on periodic amorphous cells of about 72 metal atoms, which a learned potential quenched and r²SCAN relaxed. The other methods are single points there, and the nuclei are at rest. DD-PBE0 has 1/ε∞ of exact exchange, and HISS is a double range-separated hybrid. DD-RSH-CAM has Thomas and Fermi's range here, counting the d shells, which isn't fitted to ε(q) as the published method's is. In the gaps that share is 0.26 and that range 1.29 Å⁻¹, while for ε∞ DD-PBE0's share is 1.11 over r²SCAN's ε∞ of the cell. The structures are from the one k-point (¼, ¼, ¼), and the levels and masses from a 2×2×2 mesh that includes Γ. Permittivities are by perturbation theory, with the field on a shifted 2×2×2 mesh. The middle of the smooth cutoff is at 540 eV, or 510 in the hybrids and 570 in TASK, and the ageing's trials were at 330.", "film's_making": "The film is modelled by 7 cubic, periodic and stoichiometric cells of 162 atoms, with no surface and no hydrogen of their own. A learned potential cooled each from a melt, at 10 K/ps from 1,900 to 700 K, at no pressure. 3 more of this film's cells were dropped for beginning to crystallise. r²SCAN relaxed the cells to zero pressure, though a cube keeps a shear stress of about 1 GPa, and aged them: it put a vacancy (neutral, and +2) or a proton at each O, or a hydride beside each metal atom, relaxed, undid that and relaxed again, and kept any form that was over 0.04 eV lower with no O–O or metal–metal bond. A wider search can still find lower ones. A sputtered or ALD film isn't made so, and its structure may differ.", "definitions": "The gap is from the highest filled level to the lowest empty one. The former is a localised tail state, so it isn't a Tauc gap. An edge's zero is the electrostatic potential within 0.5 Å of the O nuclei, less the free atom's, as a mean. It depends on the PAW datasets, so only changes between films in one method mean anything. Those aren't band offsets, since the zero moves with O's neighbours, as a core level does. The mass is the mean of three at the conduction band's minimum, with no carriers. The ions' part is harmonic and at fixed strain, and one soft mode can raise it greatly, so a film's is its cells' median. A metal atom is bonded to each O within 2.65 Å for In, 2.4 for Ga and 2.5 for Zn. The number of atoms that a state is spread over is the inverse of the sum of their shares' squares. Bragg strength is the mean of the three largest |⟨exp(ik·r)⟩|², and crystal-like atoms are counted by Steinhardt's q₆, each for the more ordered of the cations and the anions. A cell that passed 0.35 or 25% was dropped.", "known_errors": "In one cell of InGaZnO₄, Γ alone gave gaps within 0.05 eV (1.1%) of this mesh's in r²SCAN, TASK, HSE06, PBE0, DD-RSH-CAM and G₀W₀, and finer meshes raised r²SCAN's ε∞ by 0.4%. G₀W₀'s gap there, at Γ, was 21% wider from HSE06 than from r²SCAN. Before any ageing, eight cells of InGaZnO₄ that were three times as large had mean gaps at Γ 11 ± 4% narrower in r²SCAN and 7 ± 2% in HSE06 than eight of this size (with standard errors). So the gap isn't converged in size, probably since a larger cell holds a deeper tail state. In r²SCAN those cells were 1.3 ± 0.8% denser, and their mean bonds 0.1 to 0.2% longer. For ten cells drawn at random across the films, r²SCAN in VASP (at 600 eV, with its own PAW datasets) gave gaps at Γ 1.2 to 2.7% narrower than our DFT code's, and pressures of 0.8 to 1.1 GPa, which our DFT code's stiffnesses turn into 0.8 to 1.2% more volume. With harder datasets, at 750 eV and Γ alone, one of them had −0.6 GPa.", "lab_check": "Against measured films, r²SCAN's densities of InGaZnO₄, In₂O₃ and Ga₂O₃ were 2.3% off and the peaks of six bond lengths 0.9% (root mean squares), within our bars of 5 and 2%. Ten measured gaps, of eight compositions from In:Ga:Zn 1:0:1 to Ga₂O₃, were compared with the nearest of ours. On average HSE06's were 21% too narrow, which misses our bar of 15%, r²SCAN's 56%, TASK's 25% and those of G₀W₀ on r²SCAN 6%, while HISS's were 8% too wide, DD-PBE0's 9% and DD-RSH-CAM's 34%. A measured gap is an extrapolated onset, which leaves out the tail states that set these. HSE06's changes with composition were off by 18% of the measured changes (0.14 eV), within our bar of 50%. With no bar set, for InGaZnO₄ and Ga₂O₃ the root of DD-PBE0's ε∞ was 3 to 5% under the refractive index at 620 to 980 nm, and that ε∞ with the ions' part was 1 and 10% over the static permittivity. The masses and edges weren't checked.", "network_in_r²SCAN": {"percent_of_atoms_by_their_number_of_bonds": {"In": {"4": 4, "5": 41, "6": 55, "7": 1}, "Ga": {"4": 74, "5": 26}, "Zn": {"3": 2, "4": 79, "5": 17, "6": 1}, "O": {"3": 31, "4": 67, "5": 2}}, "bonds'_quartiles_Å": {"In–O": [2.115, 2.169, 2.236], "Ga–O": [1.84, 1.866, 1.899], "Zn–O": [1.945, 1.988, 2.044]}, "percent_of_linked_polyhedra_that_share": {"a corner": 82, "an edge": 18, "a face": 0}, "radius_of_a_cell's_widest_void_to_the_nuclei_Å": 2.5, "Bragg_strength": 0.19, "percent_of_crystal-like_atoms": 2, "mean_Bader_charges_e": {"In": 1.93, "Ga": 1.93, "Zn": 1.3, "O": -1.29}}, "edge_states_in_HSE06": {"highest_filled": {"atoms_that_it_is_spread_over": 12, "percent_on": {"In": 2, "Ga": 0, "Zn": 15, "O": 83}}, "lowest_empty": {"atoms_that_it_is_spread_over": 144, "percent_on": {"In": 23, "Ga": 6, "Zn": 22, "O": 49}}}, "warnings_on_these_values": ["permittivities: soft_polar_mode (in 7 of 7 cells)"], "values": {"gap, in eV": {"mean": {"r²SCAN": 1.09, "TASK": 1.98, "HSE06": 2.19, "HISS": 3.1, "DD-PBE0": 2.98, "DD-RSH-CAM": 3.8, "G₀W₀ on r²SCAN": 2.57}, "standard_deviation_over_cells": {"r²SCAN": 0.09, "TASK": 0.12, "HSE06": 0.09, "HISS": 0.11, "DD-PBE0": 0.09, "DD-RSH-CAM": 0.1, "G₀W₀ on r²SCAN": 0.11}}, "valence edge against a reference at the O atoms, in eV": {"mean": {"r²SCAN": -10.05, "TASK": -10.53, "HSE06": -10.89, "HISS": -11.9, "DD-PBE0": -11.37, "DD-RSH-CAM": -12.22}, "standard_deviation_over_cells": {"r²SCAN": 0.09, "TASK": 0.1, "HSE06": 0.08, "HISS": 0.1, "DD-PBE0": 0.08, "DD-RSH-CAM": 0.09}}, "conduction edge against a reference at the O atoms, in eV": {"mean": {"r²SCAN": -8.96, "TASK": -8.55, "HSE06": -8.69, "HISS": -8.8, "DD-PBE0": -8.39, "DD-RSH-CAM": -8.42}, "standard_deviation_over_cells": {"r²SCAN": 0.03, "TASK": 0.04, "HSE06": 0.03, "HISS": 0.03, "DD-PBE0": 0.03, "DD-RSH-CAM": 0.03}}, "electron's effective mass, in m₀": {"mean": {"r²SCAN": 0.213, "TASK": 0.269, "HSE06": 0.243}, "standard_deviation_over_cells": {"r²SCAN": 0.005, "TASK": 0.007, "HSE06": 0.006}}, "optical permittivity ε∞": {"mean": {"r²SCAN": 4.3, "DD-PBE0": 3.84}, "standard_deviation_over_cells": {"r²SCAN": 0.07, "DD-PBE0": 0.08}}, "ions' part of the static permittivity": {"median": {"r²SCAN": 10.5}, "standard_deviation_over_cells": {"r²SCAN": 1.1}}, "density, in g/cm³": {"mean": {"r²SCAN": 6.06}, "standard_deviation_over_cells": {"r²SCAN": 0.11}}, "mean In–O bond, in Å": {"mean": {"r²SCAN": 2.187}, "standard_deviation_over_cells": {"r²SCAN": 0.012}}, "mean Ga–O bond, in Å": {"mean": {"r²SCAN": 1.885}, "standard_deviation_over_cells": {"r²SCAN": 0.014}}, "mean Zn–O bond, in Å": {"mean": {"r²SCAN": 2.008}, "standard_deviation_over_cells": {"r²SCAN": 0.011}}, "mean number of bonds of In": {"mean": {"r²SCAN": 5.52}, "standard_deviation_over_cells": {"r²SCAN": 0.17}}, "mean number of bonds of Ga": {"mean": {"r²SCAN": 4.26}, "standard_deviation_over_cells": {"r²SCAN": 0.13}}, "mean number of bonds of Zn": {"mean": {"r²SCAN": 4.17}, "standard_deviation_over_cells": {"r²SCAN": 0.1}}, "mean number of bonds of O": {"mean": {"r²SCAN": 3.71}, "standard_deviation_over_cells": {"r²SCAN": 0.06}}}, "ageing_in_r²SCAN": {"trials": 2928, "of_which_lowered_the_cell": 25, "lower_forms_taken": 14, "each_cell's_fall_in_energy_eV": [0.82, 0.1, 0.41, 0.24, 0.0, 0.53, 0.0], "like_trials_afterwards_at_random_sites": 168, "falls_of_over_0.04_eV_in_those": []}, "note_on_the_runs": "A run of the ageing, or of its test, holds dozens to hundreds of relaxations, of which only the longest gives the steps and atoms below. A figure in a warning there is one run's.", "run_times": ["anneals by molecular dynamics, and relaxations with a learned potential, and not DFT, 22 runs (162 atoms): 123 to 1,185 s each on one shared H100.", "r²SCAN relaxation of the atoms and the volume, in our DFT code, 7 runs (162 atoms): 26 to 46 s each on 16 vCPUs (AMD EPYC).", "r²SCAN relaxations that age the cell, in our DFT code, 11 runs (161 to 163 atoms): 175 to 1,216 s each on one H200.", "r²SCAN relaxation of the atoms and the volume, in our DFT code, 5 runs (162 atoms): 9 to 14 s each on one H200.", "permittivities by perturbation theory, in r²SCAN and then DD-PBE0, in our DFT code, 7 runs (162 atoms): 147 to 164 s each on one H200.", "single points in r²SCAN, TASK, HSE06, HISS, DD-PBE0, DD-RSH-CAM, with the search for lower states, in our DFT code, 7 runs (162 atoms): 147 to 210 s each on one H200.", "G₀W₀ on r²SCAN, in our DFT code, 7 runs (162 atoms): 35 to 40 s each on one H200.", "effective masses by perturbation theory, in r²SCAN, TASK and HSE06, in our DFT code, 7 runs (162 atoms): 19 to 24 s each on one H200.", "r²SCAN relaxations that test the cell's ageing, in our DFT code, 7 runs (161 atoms): 81 to 107 s each on one H200."]}